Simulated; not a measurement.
{"material": "Zr₂Pd on GaN(0001)", "family": "contacts to nitride semiconductors", "design": {"semiconductor": "GaN", "face": "(0001)", "contact": "Zr2Pd"}, "name": "Zr₂Pd on GaN(0001)", "semiconductor": "GaN", "semiconductor_face": "(0001)", "contact": "Zr2Pd", "contact_structure": "relaxed from COD 1522408", "contact_space_group": "I4/mmm", "spin": "none, so any magnetic order is left out", "terminating_element": null, "segregated_element": null, "method": "Periodic cells of alternating semiconductor and contact, each with two interfaces and its own orientation of the contact, which takes the strain. The learned potential PET-MAD chose each cell's endings and arrangement. Our DFT code then relaxed all but the semiconductor's middle in r²SCAN (PAW, 480 eV). A barrier joins r²SCAN's Fermi level to the bulk's HSE06 band edges through the electrostatic potential in that middle, with spin–orbit coupling in the valence edge. It is the named face's, and the interface energy is the mean of that face's and the opposite one's. The interface energy is against the bulk semiconductor and the strained contact, whose strain energy is the learned potential's, at the chemical potentials given, and against the pure element for any added atoms. A relaxation has settled once its forces are under 0.12 eV/Å and the next step promises under 0.03 eV, or once they are under 0.35 eV/Å and two steps have gained under 0.03 eV.", "check_against_measurements": {"summary": "This method failed its comparison with measurements on such contacts. Against published electron barriers of 13 contacts on GaN and AlN, it was 1.16 eV off (root mean square), though studies of n-type and p-type layers differ by more than that among themselves. Within one study, the difference between two contacts was 1.00 eV off, which is worse than the 0.42 eV of predicting none. AlGaN₂, BN, most compounds and interface energies are unchecked. That comparison came before the search was made to favour stoichiometric faces, and a rerun of most of its cases was still worse than predicting none. The calculated gaps of GaN and AlN are 3.15 and 5.61 eV, against a measured 3.43 (Liu et al., MRS Proceedings) and 6.02 (Physical Review B 82, 075208, 2010). So these values are this method's, and aren't known to be a real contact's.", "properties": {}}, "notes": ["on this polar face the barrier is rough, as the potential's slope in the semiconductor's middle is followed in a straight line to the face", "every interface is clean and at 0 K; the search lets the outer 3 to 4 Å of each crystal mix, which for a reactive metal can take up most or all of the contact, as that may be only 11 Å thick", "the search is short and can miss the lowest arrangement, and the barriers have no image lowering or band bending", "the k-mesh is shifted to leave out the zone's centre, so states at a band's very edge aren't sampled; a negative barrier means that the Fermi level lies in the band, and its size is rough", "VASP supplied the band edges' small steps from the k-mesh to the true extrema, and the spin–orbit shift", "the search could add or remove outer atoms, so the element that meets the contact needn't be the one that usually ends this face"], "caution": "Some of these results are doubtful; see the notes after them.", "electron_barrier_eV": 1.24, "hole_barrier_eV": 1.91, "hse06_band_gap_eV": 3.15, "interface_energy_J_per_m2": -0.44, "values_are": "means over the cells", "cells_without_a_result": 0, "barrier_standard_error_eV": 0.19, "barrier_standard_error_is": "from the 0.27 eV by which such a contact's cells usually scatter", "chemical_potentials_against_the_elements_eV": {"Ga": -0.65, "N": -0.65, "Zr": -0.38, "Pd": -0.75}, "cells": [{"contact_face": "(101)", "contact_strains_percent": [-2.3, -4.3], "area_angstrom2": 70.4, "formula": "Ga63N72Pd12Zr32", "electron_barrier_eV": 1.12, "hole_barrier_eV": 2.04, "interface_energy_J_per_m2": -0.5, "rough_electron_barrier_at_the_opposite_face_eV": -0.45, "depth_of_the_deepest_atom_whose_bonding_differs_from_the_bulks_angstrom": 5.2, "k_mesh": [4, 2, 1], "largest_force_eV_per_angstrom": 0.085, "relaxation_settled": true, "thickest_mixed_layer_angstrom": 2.1, "contact_atoms": 44, "contact_atoms_over_3.6_angstrom_from_the_semiconductors": 22, "structure_from_the_learned_potential": {"lattice_angstrom": [[6.377, 0.0, 0.0], [0.0, 11.045, 0.0], [1.591, -3.51, 34.373]], "species": ["Pd", "Pd", "Pd", "Pd", "Zr", "Zr", "Zr", "Zr", "Zr", "Zr", "N", "N", "N", "N", "N", "N", "N", "N", "Zr", "Ga", "Ga", "Ga", "Ga", "Ga", "Ga", "Ga", "N", "N", "N", "N", "N", "N", "N", "N", "Ga", "Ga", "Ga", "Ga", "Ga", "Ga", "Ga", "Ga", "N", "N", "N", "N", "N", "N", "N", "N", "Ga", "Ga", "Ga", "Ga", "Ga", "Ga", "Ga", "Ga", "N", "N", "N", "N", "N", "N", "N", "N", "Ga", "Ga", "Ga", "Ga", "Ga", "Ga", "Ga", "Ga", "N", "N", "N", "N", "N", "N", "N", "N", "Ga", "Ga", "Ga", "Ga", "Ga", "Ga", "Ga", "Ga", "N", "N", "N", "N", "N", "N", "N", "N", "Ga", "Ga", "Ga", "Ga", "Ga", "Ga", "Ga", "Ga", "N", "N", "N", "N", "N", "N", "N", "N", "Ga", "Ga", "Ga", "Ga", "Ga", "Ga", "Ga", "Ga", "Ga", "Ga", "Ga", "Ga", "N", "N", "N", "Ga", "Ga", "N", "N", "N", "N", "N", "Ga", "Ga", "Zr", "N", "N", "N", "N", "Zr", "Zr", "N", "Zr", "N", "N", "N", "Zr", "Zr", "Zr", "Zr", "Zr", "Pd", "Pd", "Pd", "Pd", "Zr", "Zr", "Zr", "Zr", "Zr", "Zr", "Zr", "Zr", "Pd", "Pd", "Pd", "Pd", "Zr", "Zr", "Zr", "Zr", "Zr", "Zr", "Zr", "Zr"], "cartesian_positions_angstrom": [[3.241, 10.085, -13.869], [6.351, 10.081, -13.871], [4.784, 5.367, -14.003], [1.602, 5.393, -14.005], [4.796, 1.159, -12.707], [1.605, 1.072, -12.636], [6.373, 7.39, -12.692], [3.201, 7.393, -12.692], [0.016, 3.949, -12.352], [3.185, 3.949, -12.348], [0.079, 0.158, -10.937], [3.118, 0.158, -10.935], [4.788, 8.004, -10.89], [4.789, 2.834, -10.833], [1.6, 8.16, -10.825], [1.6, 2.849, -10.824], [0.018, 5.478, -10.677], [3.181, 5.477, -10.675], [4.787, 10.035, -10.399], [1.599, 10.054, -10.261], [3.184, 1.896, -10.047], [0.018, 1.897, -10.047], [4.789, 4.681, -9.942], [1.6, 4.662, -9.924], [0.036, 7.275, -9.937], [3.162, 7.274, -9.937], [1.597, 10.118, -8.266], [4.786, 10.11, -8.24], [3.192, 1.857, -8.143], [6.382, 1.857, -8.144], [4.787, 4.602, -8.049], [1.598, 4.6, -8.036], [0.005, 7.36, -8.052], [3.191, 7.36, -8.052], [3.183, 11.032, -7.524], [0.011, 11.032, -7.523], [1.598, 8.322, -7.446], [4.786, 2.753, -7.431], [4.786, 8.304, -7.435], [1.598, 2.751, -7.424], [6.379, 5.518, -7.378], [3.193, 5.518, -7.378], [0.003, -0.004, -5.577], [3.188, 11.041, -5.577], [1.596, 2.752, -5.51], [6.378, 5.524, -5.477], [4.784, 2.753, -5.515], [3.19, 5.524, -5.477], [1.596, 8.299, -5.523], [4.784, 8.295, -5.517], [4.784, 10.136, -4.87], [1.596, 10.136, -4.865], [6.378, 1.827, -4.859], [4.785, 4.595, -4.838], [3.191, 1.827, -4.859], [1.596, 4.595, -4.838], [6.38, 7.376, -4.848], [3.189, 7.376, -4.848], [4.783, 10.125, -2.917], [1.594, 10.125, -2.917], [6.377, 1.841, -2.917], [4.783, 4.602, -2.917], [3.188, 1.841, -2.917], [1.594, 4.602, -2.917], [6.377, 7.363, -2.917], [3.188, 7.363, -2.917], [0.0, 0.0, -2.277], [3.188, 11.045, -2.277], [1.594, 2.761, -2.277], [6.377, 5.522, -2.277], [4.783, 2.761, -2.277], [3.188, 5.522, -2.277], [1.594, 8.284, -2.277], [4.783, 8.284, -2.277], [0.0, 0.0, -0.32], [3.188, 11.045, -0.32], [1.594, 2.761, -0.32], [6.377, 5.522, -0.32], [4.783, 2.761, -0.32], [3.188, 5.522, -0.32], [1.594, 8.284, -0.32], [4.783, 8.284, -0.32], [4.783, 10.125, 0.32], [1.594, 10.125, 0.32], [6.377, 1.841, 0.32], [4.783, 4.602, 0.32], [3.188, 1.841, 0.32], [1.594, 4.602, 0.32], [6.377, 7.363, 0.32], [3.188, 7.363, 0.32], [4.783, 10.125, 2.277], [1.594, 10.125, 2.277], [6.377, 1.841, 2.277], [4.783, 4.602, 2.277], [3.188, 1.841, 2.277], [1.594, 4.602, 2.277], [6.377, 7.363, 2.277], [3.188, 7.363, 2.277], [0.0, 0.0, 2.917], [3.188, 11.045, 2.917], [1.594, 2.761, 2.917], [6.377, 5.522, 2.917], [4.783, 2.761, 2.917], [3.188, 5.522, 2.917], [1.594, 8.284, 2.917], [4.783, 8.284, 2.917], [-0.002, -0.008, 4.878], [3.186, 11.042, 4.856], [1.591, 2.761, 4.969], [6.375, 5.56, 4.903], [4.781, 2.761, 4.969], [3.186, 5.534, 4.878], [1.583, 8.252, 4.832], [4.789, 8.252, 4.832], [4.772, 10.108, 5.554], [1.601, 10.109, 5.552], [6.375, 1.781, 5.503], [4.783, 4.67, 5.509], [3.186, 1.777, 5.496], [1.591, 4.669, 5.508], [6.375, 7.413, 5.546], [3.187, 7.387, 5.5], [6.372, 5.556, 8.375], [3.183, 5.755, 8.296], [1.7, 8.931, 7.614], [4.674, 8.929, 7.616], [3.185, 7.611, 7.482], [1.593, 4.722, 7.466], [4.775, 4.722, 7.466], [1.607, 2.884, 7.804], [4.761, 2.884, 7.805], [-0.004, 7.737, 7.67], [3.185, 1.8, 7.656], [6.373, 1.85, 7.652], [4.832, 10.226, 9.213], [1.536, 10.227, 9.213], [3.185, 0.254, 8.929], [6.372, 0.364, 8.923], [-0.0, 8.212, 9.913], [3.184, 1.135, 10.696], [-0.004, 1.166, 10.724], [4.868, 7.066, 10.832], [1.504, 7.068, 10.835], [1.604, 10.909, 11.448], [4.766, 10.91, 11.45], [-0.004, 9.378, 11.801], [3.187, 5.696, 11.148], [3.184, 9.492, 12.037], [1.618, 4.077, 11.501], [4.754, 4.078, 11.502], [-0.002, 5.519, 11.266], [3.188, 2.71, 12.06], [-0.001, 2.667, 12.123], [4.752, 8.106, 12.668], [1.622, 8.106, 12.671], [3.187, 10.182, 14.067], [-0.002, 10.13, 14.018], [4.772, 4.697, 13.7], [1.606, 4.697, 13.698], [-0.001, 6.691, 14.958], [1.588, 1.311, 14.693], [3.188, 6.671, 14.962], [4.785, 1.311, 14.693], [0.002, 3.624, 15.784], [1.599, 9.039, 16.101], [3.19, 3.621, 15.805], [4.782, 9.039, 16.101], [0.003, 11.224, 16.862], [1.587, 5.662, 17.073], [3.19, 11.232, 16.824], [4.796, 5.661, 17.072], [0.005, 7.685, 18.401], [1.597, 2.181, 18.054], [3.194, 7.67, 18.413], [4.781, 2.182, 18.051], [0.003, 4.58, 19.132], [1.613, 10.123, 19.333], [3.192, 4.597, 19.134], [4.785, 10.124, 19.335]]}, "structure_relaxed_in_r2scan": {"lattice_angstrom": [[6.377, 0.0, 0.0], [0.0, 11.045, 0.0], [1.595, -3.553, 34.396]], "species": ["Pd", "Pd", "Pd", "Pd", "Zr", "Zr", "Zr", "Zr", "Zr", "Zr", "N", "N", "N", "N", "N", "N", "N", "N", "Zr", "Ga", "Ga", "Ga", "Ga", "Ga", "Ga", "Ga", "N", "N", "N", "N", "N", "N", "N", "N", "Ga", "Ga", "Ga", "Ga", "Ga", "Ga", "Ga", "Ga", "N", "N", "N", "N", "N", "N", "N", "N", "Ga", "Ga", "Ga", "Ga", "Ga", "Ga", "Ga", "Ga", "N", "N", "N", "N", "N", "N", "N", "N", "Ga", "Ga", "Ga", "Ga", "Ga", "Ga", "Ga", "Ga", "N", "N", "N", "N", "N", "N", "N", "N", "Ga", "Ga", "Ga", "Ga", "Ga", "Ga", "Ga", "Ga", "N", "N", "N", "N", "N", "N", "N", "N", "Ga", "Ga", "Ga", "Ga", "Ga", "Ga", "Ga", "Ga", "N", "N", "N", "N", "N", "N", "N", "N", "Ga", "Ga", "Ga", "Ga", "Ga", "Ga", "Ga", "Ga", "Ga", "Ga", "Ga", "Ga", "N", "N", "N", "Ga", "Ga", "N", "N", "N", "N", "N", "Ga", "Ga", "Zr", "N", "N", "N", "N", "Zr", "Zr", "N", "Zr", "N", "N", "N", "Zr", "Zr", "Zr", "Zr", "Zr", "Pd", "Pd", "Pd", "Pd", "Zr", "Zr", "Zr", "Zr", "Zr", "Zr", "Zr", "Zr", "Pd", "Pd", "Pd", "Pd", "Zr", "Zr", "Zr", "Zr", "Zr", "Zr", "Zr", "Zr"], "cartesian_positions_angstrom": [[3.248, 10.178, -13.87], [6.32, 10.178, -13.871], [4.782, 5.376, -14.033], [1.596, 5.458, -14.007], [4.784, 1.172, -12.673], [1.595, 1.059, -12.632], [6.35, 7.512, -12.818], [3.217, 7.513, -12.818], [0.02, 4.032, -12.404], [3.168, 4.032, -12.403], [0.086, 0.183, -10.897], [3.103, 0.183, -10.897], [4.783, 8.01, -10.886], [4.783, 2.815, -10.791], [1.594, 8.209, -10.793], [1.594, 2.846, -10.786], [0.014, 5.446, -10.622], [3.174, 5.446, -10.622], [4.783, 10.05, -10.491], [1.594, 10.096, -10.24], [3.173, 1.919, -10.044], [0.015, 1.919, -10.044], [4.783, 4.653, -9.945], [1.594, 4.637, -9.917], [0.031, 7.272, -10.003], [3.157, 7.272, -10.003], [1.594, 10.126, -8.22], [4.782, 10.114, -8.248], [3.188, 1.857, -8.105], [6.377, 1.857, -8.105], [4.783, 4.596, -8.021], [1.594, 4.594, -8.001], [-0.001, 7.356, -8.078], [3.19, 7.356, -8.078], [3.192, 11.03, -7.533], [-0.004, 11.03, -7.533], [1.594, 8.309, -7.482], [4.783, 2.751, -7.426], [4.783, 8.307, -7.477], [1.594, 2.746, -7.417], [6.374, 5.523, -7.399], [3.191, 5.523, -7.399], [-0.001, -0.006, -5.56], [3.189, 11.039, -5.56], [1.594, 2.752, -5.486], [6.376, 5.529, -5.472], [4.783, 2.754, -5.492], [3.189, 5.529, -5.473], [1.594, 8.294, -5.528], [4.783, 8.293, -5.526], [4.783, 10.131, -4.878], [1.594, 10.131, -4.878], [6.376, 1.825, -4.864], [4.783, 4.6, -4.849], [3.19, 1.825, -4.864], [1.594, 4.6, -4.85], [6.377, 7.378, -4.862], [3.188, 7.378, -4.862], [4.783, 10.125, -2.917], [1.594, 10.125, -2.917], [6.377, 1.841, -2.917], [4.783, 4.602, -2.917], [3.188, 1.841, -2.917], [1.594, 4.602, -2.917], [6.377, 7.363, -2.917], [3.188, 7.363, -2.917], [0.0, 0.0, -2.277], [3.188, 11.045, -2.277], [1.594, 2.761, -2.277], [6.377, 5.522, -2.277], [4.783, 2.761, -2.277], [3.188, 5.522, -2.277], [1.594, 8.284, -2.277], [4.783, 8.284, -2.277], [0.0, 0.0, -0.32], [3.188, 11.045, -0.32], [1.594, 2.761, -0.32], [6.377, 5.522, -0.32], [4.783, 2.761, -0.32], [3.188, 5.522, -0.32], [1.594, 8.284, -0.32], [4.783, 8.284, -0.32], [4.783, 10.125, 0.32], [1.594, 10.125, 0.32], [6.377, 1.841, 0.32], [4.783, 4.602, 0.32], [3.188, 1.841, 0.32], [1.594, 4.602, 0.32], [6.377, 7.363, 0.32], [3.188, 7.363, 0.32], [4.783, 10.125, 2.277], [1.594, 10.125, 2.277], [6.377, 1.841, 2.277], [4.783, 4.602, 2.277], [3.188, 1.841, 2.277], [1.594, 4.602, 2.277], [6.377, 7.363, 2.277], [3.188, 7.363, 2.277], [0.0, 0.0, 2.917], [3.188, 11.045, 2.917], [1.594, 2.761, 2.917], [6.377, 5.522, 2.917], [4.783, 2.761, 2.917], [3.188, 5.522, 2.917], [1.594, 8.284, 2.917], [4.783, 8.284, 2.917], [0.0, 0.001, 4.864], [3.188, 11.051, 4.849], [1.593, 2.767, 4.937], [6.377, 5.563, 4.88], [4.784, 2.767, 4.937], [3.188, 5.54, 4.859], [1.585, 8.252, 4.812], [4.792, 8.252, 4.812], [4.776, 10.108, 5.554], [1.601, 10.108, 5.555], [6.377, 1.793, 5.525], [4.784, 4.672, 5.516], [3.188, 1.791, 5.523], [1.593, 4.672, 5.516], [6.377, 7.419, 5.556], [3.188, 7.395, 5.502], [6.377, 5.617, 8.36], [3.189, 5.777, 8.327], [1.688, 8.919, 7.626], [4.688, 8.919, 7.626], [3.188, 7.63, 7.453], [1.597, 4.75, 7.458], [4.781, 4.75, 7.458], [1.606, 2.926, 7.862], [4.77, 2.926, 7.862], [0.0, 7.733, 7.625], [3.188, 1.848, 7.626], [6.377, 1.887, 7.617], [4.833, 10.211, 9.16], [1.543, 10.211, 9.16], [3.188, 0.255, 8.899], [6.376, 0.356, 8.887], [-0.0, 8.216, 9.955], [3.188, 1.118, 10.641], [-0.001, 1.16, 10.678], [4.896, 7.072, 10.869], [1.48, 7.072, 10.869], [1.608, 10.889, 11.44], [4.767, 10.889, 11.44], [-0.0, 9.382, 11.812], [3.188, 5.724, 11.12], [3.188, 9.506, 12.04], [1.627, 4.098, 11.478], [4.749, 4.098, 11.478], [-0.0, 5.519, 11.238], [3.188, 2.694, 11.946], [-0.0, 2.608, 12.088], [4.757, 8.088, 12.73], [1.619, 8.088, 12.73], [3.188, 10.148, 14.099], [-0.0, 10.129, 14.013], [4.775, 4.694, 13.712], [1.601, 4.694, 13.712], [-0.0, 6.698, 14.957], [1.604, 1.336, 14.624], [3.188, 6.688, 14.971], [4.773, 1.336, 14.624], [-0.0, 3.608, 15.828], [1.6, 9.065, 16.147], [3.188, 3.608, 15.844], [4.778, 9.066, 16.148], [0.001, 11.271, 16.729], [1.573, 5.717, 17.071], [3.188, 11.286, 16.717], [4.805, 5.717, 17.072], [0.001, 7.664, 18.45], [1.599, 2.092, 18.062], [3.19, 7.648, 18.493], [4.778, 2.092, 18.061], [0.001, 4.552, 19.058], [1.605, 10.085, 19.33], [3.189, 4.561, 19.042], [4.776, 10.086, 19.33]]}}, {"contact_face": "(110)", "contact_strains_percent": [-1.5, -6.5], "area_angstrom2": 70.4, "formula": "Ga63N73Pd18Zr36", "electron_barrier_eV": 1.37, "hole_barrier_eV": 1.78, "interface_energy_J_per_m2": -0.39, "rough_electron_barrier_at_the_opposite_face_eV": 0.33, "k_mesh": [6, 2, 1], "largest_force_eV_per_angstrom": 0.058, "relaxation_settled": true, "thickest_mixed_layer_angstrom": 3.3, "contact_atoms": 54, "contact_atoms_over_3.6_angstrom_from_the_semiconductors": 28, "structure_from_the_learned_potential": {"lattice_angstrom": [[0.0, 5.523, 0.0], [-12.754, 0.0, 0.0], [0.602, -2.305, 36.993]], "species": ["Pd", "Pd", "Zr", "Zr", "Zr", "Zr", "Zr", "Pd", "Zr", "N", "Pd", "Pd", "Pd", "Zr", "Zr", "Zr", "Zr", "N", "N", "N", "N", "N", "N", "N", "N", "Zr", "Ga", "Ga", "Ga", "Ga", "Ga", "Ga", "Ga", "N", "N", "N", "N", "N", "N", "N", "N", "Ga", "Ga", "Ga", "Ga", "Ga", "Ga", "Ga", "Ga", "N", "N", "N", "N", "N", "N", "N", "N", "Ga", "Ga", "Ga", "Ga", "Ga", "Ga", "Ga", "Ga", "N", "N", "N", "N", "N", "N", "N", "N", "Ga", "Ga", "Ga", "Ga", "Ga", "Ga", "Ga", "Ga", "N", "N", "N", "N", "N", "N", "N", "N", "Ga", "Ga", "Ga", "Ga", "Ga", "Ga", "Ga", "Ga", "N", "N", "N", "N", "N", "N", "N", "N", "Ga", "Ga", "Ga", "Ga", "Ga", "Ga", "Ga", "Ga", "N", "N", "N", "N", "N", "N", "N", "N", "Ga", "Ga", "Ga", "Ga", "Ga", "Ga", "Ga", "Ga", "Ga", "Ga", "Ga", "N", "N", "N", "N", "N", "N", "Ga", "Ga", "Ga", "Ga", "N", "Ga", "N", "Zr", "N", "N", "N", "N", "N", "Zr", "N", "Zr", "Zr", "N", "Zr", "Zr", "Zr", "N", "Pd", "Pd", "Pd", "Pd", "Pd", "Pd", "Zr", "Zr", "Zr", "Zr", "Zr", "Zr", "Zr", "Zr", "Zr", "Zr", "Zr", "Zr", "Pd", "Pd", "Pd", "Zr", "Zr", "Zr", "Zr", "Zr", "Zr", "Pd", "Pd", "Pd"], "cartesian_positions_angstrom": [[-5.068, 0.5, -15.677], [-9.532, 2.374, -15.254], [-3.588, 3.78, -15.346], [-2.36, 1.067, -15.302], [-7.855, -0.004, -15.271], [-12.235, 1.895, -15.339], [-10.76, 4.78, -15.172], [-0.831, 4.307, -14.92], [-6.534, 2.803, -14.961], [-7.277, 1.207, -13.558], [-2.707, 5.323, -12.884], [-4.368, 2.706, -12.952], [-11.57, 3.047, -12.999], [-5.613, 0.132, -12.913], [-12.608, 0.151, -12.715], [-1.684, 2.775, -12.71], [-9.061, 1.539, -12.592], [-9.636, 0.15, -10.885], [-8.063, 2.572, -10.847], [-6.247, 5.513, -10.878], [-4.769, 2.731, -10.721], [-3.163, 5.515, -10.698], [-11.142, 2.795, -10.691], [-12.742, 0.048, -10.63], [-1.589, 2.767, -10.628], [-7.984, 4.566, -10.266], [-6.343, 1.835, -10.151], [-11.157, 4.616, -10.091], [-3.213, 1.8, -10.052], [-4.68, 4.533, -10.078], [-1.601, 4.634, -10.022], [-12.724, 1.903, -10.008], [-9.665, 1.873, -9.896], [-6.387, 1.829, -8.181], [-7.976, 4.591, -8.164], [-11.138, 4.618, -8.131], [-4.781, 4.596, -8.13], [-3.19, 1.835, -8.101], [-1.584, 4.609, -8.088], [-12.745, 1.86, -8.079], [-9.571, 1.84, -8.021], [-4.783, 2.753, -7.476], [-6.356, 0.003, -7.481], [-12.747, 0.013, -7.456], [-1.606, 2.766, -7.451], [-3.185, 0.0, -7.45], [-7.942, 2.745, -7.446], [-11.18, 2.792, -7.415], [-9.569, 5.506, -7.423], [-9.558, -0.004, -5.502], [-11.159, 2.77, -5.492], [-6.377, 0.001, -5.539], [-7.961, 2.763, -5.518], [-3.191, -0.002, -5.51], [-4.79, 2.758, -5.529], [0.006, 0.002, -5.513], [-1.597, 2.761, -5.508], [-11.162, 4.61, -4.85], [-0.006, 1.842, -4.859], [-7.96, 4.603, -4.861], [-9.561, 1.846, -4.86], [-4.781, 4.598, -4.868], [-6.369, 1.837, -4.862], [-1.594, 4.603, -4.864], [-3.191, 1.841, -4.865], [-11.16, 4.602, -2.917], [0.0, 1.841, -2.917], [-7.971, 4.602, -2.917], [-9.565, 1.841, -2.917], [-4.783, 4.602, -2.917], [-6.377, 1.841, -2.917], [-1.594, 4.602, -2.917], [-3.188, 1.841, -2.917], [-9.565, 0.0, -2.277], [-11.16, 2.761, -2.277], [-6.377, 0.0, -2.277], [-7.971, 2.761, -2.277], [-3.188, 0.0, -2.277], [-4.783, 2.761, -2.277], [0.0, 0.0, -2.277], [-1.594, 2.761, -2.277], [-9.565, 0.0, -0.32], [-11.16, 2.761, -0.32], [-6.377, 0.0, -0.32], [-7.971, 2.761, -0.32], [-3.188, 0.0, -0.32], [-4.783, 2.761, -0.32], [0.0, 0.0, -0.32], [-1.594, 2.761, -0.32], [-11.16, 4.602, 0.32], [0.0, 1.841, 0.32], [-7.971, 4.602, 0.32], [-9.565, 1.841, 0.32], [-4.783, 4.602, 0.32], [-6.377, 1.841, 0.32], [-1.594, 4.602, 0.32], [-3.188, 1.841, 0.32], [-11.16, 4.602, 2.277], [0.0, 1.841, 2.277], [-7.971, 4.602, 2.277], [-9.565, 1.841, 2.277], [-4.783, 4.602, 2.277], [-6.377, 1.841, 2.277], [-1.594, 4.602, 2.277], [-3.188, 1.841, 2.277], [-9.565, 0.0, 2.917], [-11.16, 2.761, 2.917], [-6.377, 0.0, 2.917], [-7.971, 2.761, 2.917], [-3.188, 0.0, 2.917], [-4.783, 2.761, 2.917], [0.0, 0.0, 2.917], [-1.594, 2.761, 2.917], [-9.527, 0.05, 4.801], [-11.182, 2.745, 4.897], [-6.373, -0.018, 4.89], [-7.992, 2.771, 4.898], [-3.196, -0.005, 4.894], [-4.778, 2.747, 4.876], [-0.014, 0.005, 4.876], [-1.591, 2.744, 4.93], [-11.15, 4.616, 5.437], [0.005, 1.815, 5.599], [-7.996, 4.62, 5.48], [-9.584, 1.851, 5.544], [-4.776, 4.574, 5.509], [-6.384, 1.839, 5.468], [-1.594, 4.607, 5.52], [-3.202, 1.828, 5.551], [-7.994, 2.79, 8.141], [-10.195, 5.165, 7.492], [-3.29, -0.082, 8.259], [-1.679, 4.604, 7.465], [-4.846, 4.517, 7.488], [-6.421, 1.801, 7.398], [-8.178, 4.63, 7.491], [-12.792, 1.758, 7.63], [-9.67, 1.715, 7.585], [-6.406, 5.486, 7.979], [-1.622, 2.798, 8.109], [-0.333, -0.009, 8.464], [-4.902, 2.698, 8.198], [-3.256, 1.838, 7.562], [-11.229, 2.513, 8.531], [-11.46, 4.44, 8.882], [-8.631, 0.622, 9.709], [-6.657, 5.346, 9.907], [-10.639, 1.538, 10.187], [-1.776, 3.074, 10.014], [-5.128, 2.361, 10.219], [-0.776, 0.306, 10.438], [-3.076, 1.584, 10.501], [-9.305, 4.306, 10.692], [-11.466, 5.3, 10.85], [-7.176, 3.502, 10.782], [-7.995, 1.722, 11.692], [-5.851, 0.796, 11.587], [-1.855, 4.425, 11.481], [-9.984, 2.621, 11.832], [-3.716, 0.096, 11.913], [-0.309, 2.009, 12.02], [-4.667, 3.538, 12.122], [-8.844, -0.185, 12.475], [-10.837, 1.107, 14.094], [-6.555, 4.771, 14.004], [-2.345, 2.947, 13.976], [-12.272, 3.554, 14.183], [-3.749, 5.398, 14.046], [-0.77, 0.7, 14.401], [-7.881, 1.797, 14.11], [-5.054, 2.578, 14.597], [-9.33, 4.42, 14.822], [-3.02, 1.365, 16.714], [-7.303, 3.104, 16.911], [-11.611, 4.986, 16.86], [-1.731, 4.234, 16.591], [-5.97, 0.454, 16.6], [-10.228, 2.276, 16.688], [-4.47, 3.724, 17.005], [-8.681, 0.054, 17.152], [-0.25, 1.923, 16.934], [-5.221, 2.169, 19.25], [-9.445, 4.008, 19.324], [-0.921, 0.415, 19.249], [-3.786, 5.237, 19.208], [-8.05, 1.38, 19.455], [-12.376, 3.246, 19.366], [-6.536, 4.619, 19.252], [-10.811, 0.934, 19.195], [-2.424, 2.844, 19.09]]}, "structure_relaxed_in_r2scan": {"lattice_angstrom": [[0.0, 5.523, 0.0], [-12.754, 0.0, 0.0], [0.844, -2.036, 37.311]], "species": ["Pd", "Pd", "Zr", "Zr", "Zr", "Zr", "Zr", "Pd", "Zr", "N", "Pd", "Pd", "Pd", "Zr", "Zr", "Zr", "Zr", "N", "N", "N", "N", "N", "N", "N", "N", "Zr", "Ga", "Ga", "Ga", "Ga", "Ga", "Ga", "Ga", "N", "N", "N", "N", "N", "N", "N", "N", "Ga", "Ga", "Ga", "Ga", "Ga", "Ga", "Ga", "Ga", "N", "N", "N", "N", "N", "N", "N", "N", "Ga", "Ga", "Ga", "Ga", "Ga", "Ga", "Ga", "Ga", "N", "N", "N", "N", "N", "N", "N", "N", "Ga", "Ga", "Ga", "Ga", "Ga", "Ga", "Ga", "Ga", "N", "N", "N", "N", "N", "N", "N", "N", "Ga", "Ga", "Ga", "Ga", "Ga", "Ga", "Ga", "Ga", "N", "N", "N", "N", "N", "N", "N", "N", "Ga", "Ga", "Ga", "Ga", "Ga", "Ga", "Ga", "Ga", "N", "N", "N", "N", "N", "N", "N", "N", "Ga", "Ga", "Ga", "Ga", "Ga", "Ga", "Ga", "Ga", "Ga", "Ga", "Ga", "N", "N", "N", "N", "N", "N", "Ga", "Ga", "Ga", "Ga", "N", "Ga", "N", "Zr", "N", "N", "N", "N", "N", "Zr", "N", "Zr", "Zr", "N", "Zr", "Zr", "Zr", "N", "Pd", "Pd", "Pd", "Pd", "Pd", "Pd", "Zr", "Zr", "Zr", "Zr", "Zr", "Zr", "Zr", "Zr", "Zr", "Zr", "Zr", "Zr", "Pd", "Pd", "Pd", "Zr", "Zr", "Zr", "Zr", "Zr", "Zr", "Pd", "Pd", "Pd"], "cartesian_positions_angstrom": [[-5.33, 0.132, -15.888], [-10.172, 1.648, -14.85], [-3.487, 3.683, -15.604], [-2.698, 0.968, -15.252], [-8.017, -0.051, -15.461], [-12.587, 2.012, -15.74], [-10.862, 4.55, -15.108], [-0.845, 4.427, -14.675], [-6.452, 2.658, -14.963], [-7.291, 1.112, -13.63], [-2.731, 5.295, -12.778], [-4.469, 2.722, -13.009], [-11.79, 3.019, -12.953], [-5.579, 0.056, -13.048], [-12.488, 0.325, -12.744], [-1.821, 2.736, -12.697], [-8.938, 1.492, -12.552], [-9.623, 0.134, -10.856], [-8.061, 2.572, -10.807], [-6.221, 5.514, -10.926], [-4.762, 2.753, -10.719], [-3.155, 5.532, -10.628], [-11.171, 2.79, -10.673], [-12.742, 0.054, -10.667], [-1.618, 2.773, -10.617], [-7.955, 4.564, -10.306], [-6.32, 1.821, -10.181], [-11.163, 4.614, -10.118], [-3.23, 1.817, -10.032], [-4.683, 4.55, -10.091], [-1.584, 4.64, -10.036], [-12.754, 1.902, -10.016], [-9.69, 1.868, -9.905], [-6.384, 1.828, -8.178], [-7.968, 4.598, -8.174], [-11.139, 4.622, -8.126], [-4.786, 4.6, -8.115], [-3.192, 1.844, -8.07], [-1.576, 4.61, -8.074], [-12.752, 1.856, -8.066], [-9.572, 1.843, -8.021], [-4.791, 2.757, -7.481], [-6.36, 0.005, -7.484], [-12.743, 0.011, -7.455], [-1.604, 2.769, -7.447], [-3.185, -0.001, -7.461], [-7.942, 2.751, -7.467], [-11.181, 2.793, -7.43], [-9.563, 5.507, -7.439], [-9.556, -0.003, -5.503], [-11.158, 2.772, -5.493], [-6.379, 0.003, -5.531], [-7.961, 2.766, -5.522], [-3.19, -0.002, -5.507], [-4.792, 2.76, -5.522], [0.008, 0.004, -5.504], [-1.596, 2.764, -5.497], [-11.16, 4.61, -4.855], [-0.004, 1.844, -4.862], [-7.961, 4.603, -4.864], [-9.56, 1.847, -4.868], [-4.782, 4.6, -4.872], [-6.372, 1.84, -4.866], [-1.593, 4.605, -4.866], [-3.193, 1.841, -4.871], [-11.16, 4.602, -2.917], [0.0, 1.841, -2.917], [-7.971, 4.602, -2.917], [-9.565, 1.841, -2.917], [-4.783, 4.602, -2.917], [-6.377, 1.841, -2.917], [-1.594, 4.602, -2.917], [-3.188, 1.841, -2.917], [-9.565, 0.0, -2.277], [-11.16, 2.761, -2.277], [-6.377, 0.0, -2.277], [-7.971, 2.761, -2.277], [-3.188, 0.0, -2.277], [-4.783, 2.761, -2.277], [0.0, 0.0, -2.277], [-1.594, 2.761, -2.277], [-9.565, 0.0, -0.32], [-11.16, 2.761, -0.32], [-6.377, 0.0, -0.32], [-7.971, 2.761, -0.32], [-3.188, 0.0, -0.32], [-4.783, 2.761, -0.32], [0.0, 0.0, -0.32], [-1.594, 2.761, -0.32], [-11.16, 4.602, 0.32], [0.0, 1.841, 0.32], [-7.971, 4.602, 0.32], [-9.565, 1.841, 0.32], [-4.783, 4.602, 0.32], [-6.377, 1.841, 0.32], [-1.594, 4.602, 0.32], [-3.188, 1.841, 0.32], [-11.16, 4.602, 2.277], [0.0, 1.841, 2.277], [-7.971, 4.602, 2.277], [-9.565, 1.841, 2.277], [-4.783, 4.602, 2.277], [-6.377, 1.841, 2.277], [-1.594, 4.602, 2.277], [-3.188, 1.841, 2.277], [-9.565, 0.0, 2.917], [-11.16, 2.761, 2.917], [-6.377, 0.0, 2.917], [-7.971, 2.761, 2.917], [-3.188, 0.0, 2.917], [-4.783, 2.761, 2.917], [0.0, 0.0, 2.917], [-1.594, 2.761, 2.917], [-9.524, 0.048, 4.789], [-11.171, 2.746, 4.886], [-6.373, -0.017, 4.878], [-7.989, 2.765, 4.886], [-3.203, -0.004, 4.877], [-4.784, 2.753, 4.856], [-0.009, 0.01, 4.864], [-1.583, 2.75, 4.907], [-11.15, 4.615, 5.46], [0.013, 1.822, 5.606], [-7.998, 4.614, 5.483], [-9.58, 1.843, 5.558], [-4.779, 4.574, 5.528], [-6.379, 1.84, 5.485], [-1.596, 4.615, 5.519], [-3.202, 1.838, 5.54], [-7.983, 2.787, 8.166], [-10.172, 5.184, 7.504], [-3.292, -0.03, 8.234], [-1.676, 4.627, 7.45], [-4.858, 4.521, 7.501], [-6.416, 1.804, 7.41], [-8.175, 4.619, 7.469], [-12.777, 1.792, 7.624], [-9.655, 1.688, 7.592], [-6.43, 5.486, 7.996], [-1.633, 2.814, 8.092], [-0.328, 0.015, 8.452], [-4.879, 2.688, 8.225], [-3.251, 1.86, 7.497], [-11.206, 2.541, 8.541], [-11.431, 4.489, 8.886], [-8.674, 0.612, 9.779], [-6.698, 5.353, 9.916], [-10.606, 1.611, 10.224], [-1.807, 3.085, 9.965], [-5.085, 2.321, 10.251], [-0.792, 0.288, 10.429], [-2.993, 1.545, 10.54], [-9.328, 4.365, 10.762], [-11.498, 5.371, 10.862], [-7.174, 3.495, 10.804], [-8.014, 1.751, 11.745], [-5.811, 0.765, 11.55], [-1.803, 4.331, 11.479], [-10.019, 2.662, 11.892], [-3.709, -0.011, 11.832], [-0.389, 1.715, 12.433], [-4.711, 3.493, 12.246], [-8.722, -0.234, 12.619], [-10.898, 0.926, 13.976], [-6.429, 4.92, 14.057], [-2.366, 2.954, 13.966], [-12.141, 3.903, 14.071], [-3.554, 5.74, 13.9], [-0.642, 1.095, 15.018], [-7.721, 2.128, 14.022], [-4.89, 2.894, 14.889], [-9.06, 4.79, 15.227], [-3.009, 1.274, 16.976], [-7.387, 3.129, 17.107], [-11.585, 4.874, 17.034], [-1.927, 4.062, 16.384], [-5.909, 0.4, 16.495], [-10.261, 2.141, 16.231], [-4.599, 3.65, 17.387], [-8.421, 0.587, 17.577], [-0.0, 2.371, 17.338], [-5.46, 2.056, 19.436], [-9.572, 3.712, 19.37], [-0.915, 0.195, 19.126], [-3.755, 5.266, 19.434], [-8.28, 0.89, 20.302], [-12.581, 2.993, 20.005], [-6.466, 4.658, 19.414], [-10.809, 1.101, 19.155], [-2.485, 2.838, 19.225]]}}], "notes_on_the_results": {"known_limit": "This design's search didn't favour stoichiometric faces.", "notes": ["in cells 1 and 2 one or more of the contact's atoms have at least four N neighbours, as in their nitride, which the mixed layer's thickness can miss; the barrier is that of this reacted interface", "in cells 1 and 2 the two interfaces together hold much more N than the semiconductor's formula gives, as the search could add and remove atoms; a real contact with less N to draw on could have another barrier", "the chemical potentials given are in the middle of the range that the two crystals allow; the search could add or remove atoms at those, as if from a reservoir, and the interface energy includes what that gained; had the two crystals been their only source, with pure elements left over, the same cells would give about 0.4 J/m², or less if those elements reacted in turn", "in all of its cells the two crystals have mixed, so the interface isn't abrupt: the barrier there is that of the mixed layer found, and not of the contact's own crystal and face, and the interface energy includes the heat of that reaction, as far as this thin cell and short search let it go", "in cell 2 the thin contact has sheared, changed its structure or lost its order, as most atoms in its middle have left its crystal's sites, and the interface energy includes what that gained"]}, "run_times": ["structure search with the learned potential PET-MAD, 2 runs (179 to 190 atoms): 1,166 to 1,208 s each on 16 vCPUs (AMD EPYC).", "r²SCAN relaxation in our DFT code, 2 runs (179 to 190 atoms): 446 to 745 s each on 16 vCPUs (AMD EPYC, Intel Xeon).", "r²SCAN single point in our DFT code (179 atoms): 557 s on 16 vCPUs (AMD EPYC).", "r²SCAN single point in our DFT code (190 atoms): 324 s on 16 vCPUs (AMD EPYC)."]}